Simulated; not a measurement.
{"formula": "CrRuRhGe", "space_group": "F-43m", "property": "magnetic ground state among collinear orders", "method": {"name": "r²SCAN", "program": "dft", "known_error": "On metals of V to Ni other than oxides and halides in our tests, it told rightly whether a magnet has a net moment or is an antiferromagnet in 82 of 96, made strong magnets' net moments 14% too large on average, and gave moments to 13 of 22 that have no magnetic order. Its competing phases and elements may have used any of our builds. Put on one zero, their energies agreed within 0.13 meV per atom in nine of ten, but about one magnetic run in fifty ended in another state."}, "notes": ["The moments are spins alone, and a site's is that within a sphere whose radius is about 0.4 of its atom's shortest bond.", "r²SCAN puts the magnetic metals Cr, Fe and Co too low in energy beside many of their compounds, so one that has been made can seem unstable, most of all where that element is among its competing phases.", "Plain r²SCAN's moments in the antiferromagnetic metals that we tested were about right where the measured ones are large, but 1 to 2 μB too high where those are about 2 μB or less. Plain r²SCAN also gives moments, small or large, to many metals that have no magnetic order."], "caution": "Some of these results are doubtful; see the notes after them.", "structure": {"cell": {"a": 6.006}, "sites": [["Cr", "4a", 0, 0, 0], ["Ru", "4c", 0.25, 0.25, 0.25], ["Rh", "4d", 0.75, 0.75, 0.75], ["Ge", "4b", 0.5, 0.5, 0.5]], "relaxed_in": "r²SCAN", "starting_structure": "a calculated one from the Alexandria database"}, "values": {"magnetic_order": "antiferromagnetic", "kind_of_order_is_decided_in_this_method": true, "net_moment_μB_per_formula_unit": 0.0, "site_moments_μB": {"Cr": [2.95, -2.95, 2.73, -2.73], "Ru": [0.12, -0.12, 0.08, -0.08], "Rh": [0.38, -0.38, 0.09, -0.09]}, "list_of_orders": [{"order": "the ground state's order (spins opposed in 1/4 of the Cr–Cr pairs at 4.24 Å and half at 6.00 Å)", "energy_meV_per_magnetic_atom": -1.9}, {"order": "spins opposed in half of the Cr–Cr pairs at 4.24 Å and all at 6.00 Å", "energy_meV_per_magnetic_atom": -0.4}, {"order": "parallel spins", "energy_meV_per_magnetic_atom": 0}, {"order": "spins opposed in 1/3 of the Cr–Cr pairs at 4.24 Å and 1/3 at 6.00 Å", "energy_meV_per_magnetic_atom": 23}]}, "ground_state": {"method": "r²SCAN", "program": "dft", "energy_above_hull_meV_per_atom": 72}, "notes_on_the_results": {"notes": ["By their coarse meshes of k-points, the list's energies can be several meV off.", "Spins are opposed in 1/4 of the Cr–Cr pairs at 4.25 Å and in half at 6.01 Å. The spins form (111) layers 3.5 Å apart, two up and two down.", "This is the lowest state found from seven collinear starts. The list's distances and energies, per Cr, are from rougher runs with fewer k-points, on the structure relaxed from parallel spins. With the two compared states relaxed and with the full k-points, this state lies 16.8 meV per Cr below parallel spins. The list leaves out further states, from +56 up.", "In its magnetic order, a distortion shifts atoms by up to 0.06 Å, which is averaged out in the structure that is given."]}}